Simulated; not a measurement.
{"formula": "Fe2PtAu", "space_group": "P4/mmm", "property": "electric field gradients and quadrupole couplings", "method": {"name": "r²SCAN", "program": "dft", "known_error": "These runs use the DFT code's usual PAW data, as the ground state did."}, "notes": ["The gradients are for atoms at rest. Vzz is the tensor's principal value of largest size. A coupling is the size of eQVzz/h, for the isotope's tabulated quadrupole moment Q (Stone, IAEA, INDC(NDS)-0833, 2021).", "Spin–orbit coupling is left out, which can move the gradients at and beside Pt and Au. In our tests it moved some heavy elements' by next to nothing, and Bi's in Bi₂Se₃ by over half.", "We haven't compared a gradient at Pt with measurement, so the known error doesn't cover it.", "The gradients are those of the magnetic state, whose order, uneven filling of the orbitals or slight distortion can give a site a gradient or an asymmetry that the structure's symmetry forbids. Where it makes a site's atoms differ, the largest is given. An NQR line leaves out the hyperfine field of that order, which would split it.", "The remaining notes are on the crystal's structure and ground state.", "r²SCAN puts the magnetic metals Cr, Fe and Co too low in energy beside many of their compounds, so one that has been made can seem unstable, most of all where that element is among its competing phases.", "r²SCAN can give a metal moments that are too large, or that the real one lacks, and can choose the wrong order."], "caution": "Some of these results are doubtful; see the notes after them.", "structure": {"cell": {"a": 2.746, "c": 7.666}, "sites": [["Fe", "2g", 0, 0, 0.2399], ["Pt", "1c", 0.5, 0.5, 0], ["Au", "1d", 0.5, 0.5, 0.5]], "relaxed_in": "r²SCAN", "starting_structure": "a calculated one from the Alexandria database"}, "values": {"sites": {"Fe": {"Vzz_1e21_V_per_m2": 5.33, "asymmetry": 0.0}, "Pt": {"Vzz_1e21_V_per_m2": 4.39, "asymmetry": 0.0}, "Au": {"Vzz_1e21_V_per_m2": 0.85, "asymmetry": 0.0, "Vzz_axis": "along c", "isotope": "197Au", "quadrupole_coupling_size_MHz": 11.3, "highest_NQR_line_MHz": 5.63}}}, "ground_state": {"method": "r²SCAN", "program": "dft", "energy_above_hull_meV_per_atom": 69, "magnetic_order": "ferromagnetic"}, "notes_on_the_results": {"notes": ["By Löwdin's projections in the DFT code, Au's d orbitals hold 9.68 electrons, and dxy + dx²−y² − (dxz + dyz)/2 − dz² is +0.01, with z along the axis of Vzz. These counts move charge from anions to cations, so they compare only between sites with like neighbours, and to about 0.03 electron. A positive imbalance makes Vzz more positive, but uneven p orbitals, which aren't counted, often outweigh it.", "The gradient at Pt is what is left of large parts that cancel.", "The gradient at Au is less sure than the known error says. Those of linear gold(I) were 11 to 38% too small, and those of square-planar gold(III) up to 1.9 mm/s off, most of all where the measured one is near zero.", "At Fe and Pt, a coarser mesh of k-points may change the gradient by up to a quarter, or by 0.04 × 10²¹ V/m² where it is small."]}, "run_times": {"this_property": ["r²SCAN single point with electric field gradients (4 atoms, 16,820 k-points, spin-polarised): 41 s on 16 vCPUs (Intel Xeon).", "r²SCAN single point with electric field gradients on a coarser k-mesh as a check (4 atoms, 6,776 k-points, spin-polarised): 3.2 min on 4 vCPUs (Intel Xeon).", "r²SCAN single point (4 atoms, 3,468 k-points, spin-polarised): 91 s on 4 vCPUs (Intel Xeon).", "Together these used 30 vCPU-minutes."]}}